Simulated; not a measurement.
{"formula": "La5Sn2N2", "space_group": "P4/mmm", "property": "electric field gradients and quadrupole couplings", "method": {"name": "r²SCAN+rVV10", "program": "dft", "known_error": "In our tests on 74 crystals, 83 quadrupole couplings of various elements lay typically 10% from the measured ones, and within 25% four times in five, though small ones can be far off."}, "notes": ["The gradients are for atoms at rest. Vzz is the tensor's principal value of largest size. A coupling is the size of eQVzz/h, for the isotope's tabulated quadrupole moment Q (Stone, IAEA, INDC(NDS)-0833, 2021). A site's number counts its element's sites in the structure's order.", "Spin–orbit coupling is left out, which can move the gradients at and beside Sn. In our tests it moved some heavy elements' by next to nothing, and Bi's in Bi₂Se₃ by over half."], "caution": "Some of these results are doubtful; see the notes after them.", "structure": {"cell": {"a": 5, "c": 10.038}, "sites": [["La", "1a", 0, 0, 0], ["La", "4i", 0, 0.5, 0.2834], ["Sn", "1c", 0.5, 0.5, 0], ["Sn", "1d", 0.5, 0.5, 0.5], ["N", "2g", 0, 0, 0.2394]], "relaxed_in": "r²SCAN+rVV10", "starting_structure": "a calculated one from the Alexandria database"}, "values": {"sites": {"La1": {"Vzz_1e21_V_per_m2": -36.4, "asymmetry": 0.0, "isotope": "139La", "quadrupole_coupling_size_MHz": 182, "highest_NQR_line_MHz": 38.9}, "La2": {"Vzz_1e21_V_per_m2": -23.0, "asymmetry": 0.4, "isotope": "139La", "quadrupole_coupling_size_MHz": 115, "highest_NQR_line_MHz": 24.2}, "Sn1": {"Vzz_1e21_V_per_m2": 3.11, "asymmetry": 0.0}, "Sn2": {"Vzz_1e21_V_per_m2": 4.3, "asymmetry": 0.0}, "N": {"Vzz_1e21_V_per_m2": -0.34, "asymmetry": 0.0, "Vzz_axis": "along c (towards a neighbouring La)", "isotope": "14N", "quadrupole_coupling_size_MHz": 0.169, "highest_NQR_line_MHz": 0.126}}}, "ground_state": {"method": "r²SCAN+rVV10", "program": "dft", "energy_above_hull_meV_per_atom": 43, "magnetic_order": "none"}, "notes_on_the_results": {"notes": ["By Löwdin's projections, N's p orbital along the axis of Vzz holds 1.39 electrons, and the two across it 1.36 each on average. These counts move charge from anions to cations, so they compare only between sites with like neighbours, and to about 0.03 electron. In our tests an imbalance of under 0.2 electron followed the gradient poorly.", "At La1, La2, Sn1 and Sn2, a coarser mesh of k-points may change the gradient by up to a quarter, or by 0.04 × 10²¹ V/m² where it is small."]}, "run_times": {"this_property": ["r²SCAN+rVV10 single point with electric field gradients, 2 runs (9 atoms): 12 s (810 k-points) and 17 s (1,568 k-points) on 16 vCPUs (AMD EPYC).", "r²SCAN+rVV10 single point (9 atoms, 384 k-points): 31 s on 4 vCPUs (AMD EPYC).", "Together these used 9.8 vCPU-minutes."]}}